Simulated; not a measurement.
{"formula": "GdRhCl6", "space_group": "C2", "property": "band gap", "method": {"name": "HSE06, without phonons or spin–orbit coupling", "program": "dft", "known_error": "In our tests on 13 compounds of Ru, Rh or Os without moments, to which it gave under 2.3 eV, HSE06's gap was always wider than the measured one, by 0.35 eV on average."}, "notes": ["The least direct gap is taken within one spin.", "HSE06's band edges were sought on its k-mesh, at points where the ground state's bands lie at or near their edges, and where its own levels pointed to a narrower gap. So a place that symmetry doesn't fix is usually taken from those bands, and is only rough.", "HSE06 with spin–orbit coupling isn't set up here for magnets.", "Coordinates of k are in the reciprocal axes of the conventional cell.", "The remaining notes are on the crystal's structure and ground state.", "r²SCAN+rVV10 can choose the wrong magnetic order, or give one to a crystal that really has none."], "caution": "The crystal's structure or ground state is in some doubt; see the notes after the results.", "structure": {"cell": {"a": 6.354, "b": 10.974, "c": 6.21, "beta": 109.92}, "sites": [["Gd", "2a", 0, 0, 0], ["Rh", "2a", 0, 0.3322, 0], ["Cl", "4c", 0.2218, 0.3279, 0.7636], ["Cl", "4c", 0.2238, 0.4837, 0.2427], ["Cl", "4c", 0.2329, 0.1852, 0.246]], "relaxed_in": "r²SCAN+rVV10", "starting_structure": "a calculated one from the Open Quantum Materials Database"}, "values": {"band_gap_eV": 3.31, "gap_type": "between opposite spins", "valence_top_at": "near k = (0.48, 0, −0.51)", "conduction_bottom_at": "zone-boundary point k = (0, 1, 0.5)", "least_direct_gap_eV": 3.43, "least_direct_gap_at": "zone-boundary point k = (0, 1, 0.5)", "band_gap_with_spin_orbit_eV": null}, "ground_state": {"method": "r²SCAN+rVV10", "program": "dft", "energy_above_hull_meV_per_atom": 60, "band_gap_eV": 1.97, "magnetic_order": "ferromagnetic", "kind_of_order_is_decided_in_this_method": false}, "notes_on_the_results": {"notes": ["The valence top is in the majority spin, and the conduction bottom in the other.", "The remaining notes are on the crystal's structure and ground state.", "The magnetic order is undecided, since the lowest states are too close to rank with confidence."]}, "run_times": {"this_property": ["HSE06 single point with band energies (8 atoms, 36 k-points, bands at 6 k-points, spin-polarised): 19 s on 16 vCPUs (AMD EPYC)."]}}